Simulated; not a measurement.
{"formula": "Sr3ZnAl4O10", "space_group": "Pca2_1", "property": "relaxed structure and formation energy", "method": {"name": "r²SCAN", "program": "dft", "known_error": "On oxides and halides in our tests, it missed measured formation enthalpies by 0.07 eV per atom and volumes by 1% on average. Its competing phases and elements may have used any of our builds. Put on one zero, their energies agreed within 0.13 meV per atom in nine of ten, but about one magnetic run in fifty ended in another state."}, "notes": ["A learned potential took the relaxation's first steps, and DFT finished it. No distortion of lower symmetry was looked for, except any that an order of spins or orbitals brings, so the crystal may be unstable against one.", "The hull is built from a list of measured and predicted phases of these elements, in the same method. Most of those were relaxed by a learned potential and then loosely by DFT, which in a few left the potential's cell as it was.", "A label such as Sr1 counts that element's sites, in the structure's order.", "The formation energy is relative to fcc Sr (ferromagnetic in r²SCAN, unlike the real metal; the moments lower that metal by about 8 meV per Sr atom), hcp Zn, fcc Al and O₂ molecules.", "Our list of phases has no other structure of this formula, so none was compared.", "The gap in r²SCAN is typically 20 to 30% too narrow, by our tests."], "structure": {"cell": {"a": 17.035, "b": 5.26, "c": 11.099}, "sites": [["Sr", "4a", 0.0985, 0.1762, 0], ["Sr", "4a", 0.104, 0.1806, 0.352], ["Sr", "4a", 0.2066, 0.2064, 0.669], ["Zn", "4a", 0.0792, 0.6221, 0.5241], ["Al", "4a", 0.0259, 0.1249, 0.675], ["Al", "4a", 0.0753, 0.6122, 0.8161], ["Al", "4a", 0.1676, 0.7325, 0.1746], ["Al", "4a", 0.2474, 0.6785, 0.9237], ["O", "4a", 0.0035, 0.505, 0.916], ["O", "4a", 0.0625, 0.9789, 0.5449], ["O", "4a", 0.0663, 0.944, 0.7959], ["O", "4a", 0.0644, 0.4364, 0.6805], ["O", "4a", 0.0755, 0.8871, 0.178], ["O", "4a", 0.165, 0.4049, 0.1723], ["O", "4a", 0.1677, 0.501, 0.8651], ["O", "4a", 0.1798, 0.4742, 0.4803], ["O", "4a", 0.2136, 0.8722, 0.045], ["O", "4a", 0.2167, 0.8672, 0.3023]], "relaxed_in": "r²SCAN", "before_relaxation": {"source": "a guess, made by putting other elements into another crystal's structure, and relaxing or resizing it with learned potentials", "space_group": "Pca2_1", "cell": {"a": 17.058, "b": 5.27, "c": 11.121}, "sites": [["Sr", "4a", 0.0979, 0.1743, 0], ["Sr", "4a", 0.1028, 0.1803, 0.3518], ["Sr", "4a", 0.2073, 0.2088, 0.6687], ["Zn", "4a", 0.0801, 0.6222, 0.5255], ["Al", "4a", 0.0258, 0.1222, 0.6757], ["Al", "4a", 0.0747, 0.6081, 0.8167], ["Al", "4a", 0.1678, 0.7332, 0.1745], ["Al", "4a", 0.2475, 0.6774, 0.9237], ["O", "4a", 0.0031, 0.4986, 0.9162], ["O", "4a", 0.0624, 0.9769, 0.546], ["O", "4a", 0.0639, 0.9385, 0.797], ["O", "4a", 0.0654, 0.4325, 0.6809], ["O", "4a", 0.0757, 0.8869, 0.1775], ["O", "4a", 0.1645, 0.4062, 0.172], ["O", "4a", 0.1674, 0.5009, 0.866], ["O", "4a", 0.1796, 0.4727, 0.4795], ["O", "4a", 0.2146, 0.871, 0.0454], ["O", "4a", 0.217, 0.8669, 0.3022]]}}, "values": {"formation_energy_eV_per_atom": -3.114, "energy_above_hull_meV_per_atom": 0, "cohesive_energy_eV_per_atom": 5.87, "band_gap_eV": 4.29, "gap_is_direct": false, "least_direct_gap_eV": 4.36, "density_g_per_cm3": 3.98, "volume_Å3_per_atom": 13.81, "magnetic_order": "none", "dimensions_of_bonding": 3, "is_polar": true, "nearest_neighbours_Å": {"Al–O": 1.72, "Zn–O": 1.91, "Sr–O": 2.42}, "neighbours": {"Sr1": "7 O at 2.52 to 2.90 Å", "Sr2": "7 O (6 at 2.47 to 2.59 and 1 at 3.04 Å) and 1 Zn at 3.04 Å", "Sr3": "8 O at 2.42 to 3.10 Å and 1 Al at 3.11 Å", "Zn": "4 O at 1.91 to 2.01 Å [ZnO₄ tetrahedron, angles 98 to 124°]", "Al1, Al2, Al3 and Al4": "4 O at 1.72 to 1.80 Å [AlO₄ tetrahedron, angles 100 to 116°]", "O1 and O8": "1 Al at 1.74 to 1.76 Å, 1 Zn at 1.94 to 1.97 Å (Al–O–Zn 118 to 178°) and 2 Sr at 2.47 to 2.57 Å", "O2": "1 Al at 1.75 Å, 1 Zn at 1.91 Å (Al–O–Zn 126°) and 3 Sr (1 at 2.49, 1 at 2.90 and 1 at 3.06 Å)", "O3": "2 Al at 1.77 and 1.78 Å (131° apart) and 3 Sr (1 at 2.63, 1 at 3.04 and 1 at 3.10 Å)", "O4": "2 Al at 1.77 and 1.78 Å (123° apart), 1 Zn at 2.01 Å and 1 Sr at 2.71 Å", "O5 and O7": "2 Al at 1.73 to 1.77 Å (128 to 150° apart) and 2 Sr at 2.52 to 2.75 Å", "O6": "1 Al at 1.72 Å and 3 Sr (1 at 2.42, 1 at 2.53 and 1 at 2.54 Å)", "O9 and O10": "2 Al at 1.78 to 1.80 Å (121 to 123° apart) and 2 Sr at 2.58 to 2.66 Å"}, "shortest_distances_of_other_pairs_Å": {"Sr–Al": 3.1, "Al–Al": 3.11, "Zn–Al": 3.17, "Sr–Sr": 3.81}, "lowest_mixture_of_other_formulas": [{"formula": "Sr3Al4O9", "space_group": "P-1", "share_of_atoms": 0.889, "formation_energy_eV_per_atom": -3.296, "structure_is_by_analogy": true}, {"formula": "ZnO", "space_group": "P6_3mc", "share_of_atoms": 0.111, "formation_energy_eV_per_atom": -1.636, "structure_is_from": "the Materials Project"}], "energy_above_that_mixture_meV_per_atom": -2}, "notes_on_the_results": {"notes": ["Through its 7 O, Sr1 shares edges with 4 Sr, 1 Zn and 3 Al, and corners with 2 Sr and 5 Al. Through its 7 O, Sr2 shares edges with 4 Sr, 1 Zn and 3 Al, and corners with 2 Sr, 1 Zn and 4 Al. Through its 8 O, Sr3 shares a face with 1 Al, edges with 4 Sr, 1 Zn and 2 Al, and corners with 2 Sr, 1 Zn and 6 Al. Through its 4 O, Zn shares edges with 3 Sr, and corners with 2 Sr and 5 Al. Through its 4 O, each Al shares a face with 0 to 1 Sr, edges with 0 to 3 Sr, and corners with 2 to 8 Sr, 0 to 2 Zn and 3 Al (Al–O–Al 121 to 150°).", "The relaxed crystal is itself among the listed phases, one built by analogy with a form of Ca₃ZnAl₄O₁₀.", "No moments survive from a start with parallel spins.", "The band gap is indirect, from the zone-boundary point k = (0, 0.5, 0) to Γ. The least direct gap lies at Γ. Here k is in the reciprocal axes of the conventional cell."]}, "run_times": {"relaxation_and_ground_state": ["The learned potential PET-MAD, first guess at the structure, which DFT may not use (72 atoms): 21 s on 4 vCPUs (AMD EPYC).", "r²SCAN single point, 2 runs (72 atoms): 29 s (12 k-points, spin-polarised) and 42 s (48 k-points) on 16 vCPUs (AMD EPYC).", "r²SCAN relaxation (72 atoms, 12 k-points, 4 steps): 28 s on 16 vCPUs (AMD EPYC).", "r²SCAN single point with band energies, 2 runs (72 atoms, 12 k-points): 46 s (bands at 15 k-points) and 69 s (bands at 39 k-points) on 16 vCPUs (AMD EPYC).", "Together these used 58 vCPU-minutes."]}}